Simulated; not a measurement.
{"formula": "Na3Au(S2O3)2·2H2O", "space_group": "P2_1/c", "property": "refractive index and optical absorption", "method": {"name": "r²SCAN by independent particles, moved to HSE06's gap, without excitons, local fields, phonons or spin–orbit coupling", "program": "dft", "known_error": "In our tests on 54 crystals with direct gaps over 1.2 eV, it missed the refractive index measured below the gap by 3% on average, while Abbe numbers were about a quarter too high, and absorption near the edge was often only half the measured."}, "notes": ["Local fields, which are strong in a molecule or a molecular ion, would lower the index most along its bonds, and can halve the birefringence. If p, d or f levels of Au form a band edge, spin–orbit coupling mixes them, which can brighten a weak or forbidden transition, though not one that parity forbids, and can shrink the spread between polarisations.", "The remaining notes are on the crystal's structure and ground state.", "In our tests on compounds of Rh, Ir, Pd, Pt or Au with oxygen or a halogen, the gap in r²SCAN was typically 30 to 50% narrower than HSE06's, which may itself be too wide.", "With spin–orbit coupling a gap in r²SCAN is usually too narrow, so it needn't be nearer the real one than the gap without."], "caution": "Some of these results are doubtful; see the notes after them.", "structure": {"cell": {"a": 5.43, "b": 11.355, "c": 18.143, "beta": 97.93}, "sites": [["Na", "4e", 0.1495, 0.1748, 0.2829], ["Na", "4e", 0.1832, 0.5891, 0.8752], ["Na", "4e", 0.2567, 0.6045, 0.0886], ["Au", "4e", 0.3512, 0.066, 0.9281], ["H", "4e", 0.0229, 0.1923, 0.1277], ["H", "4e", 0.123, 0.6724, 0.6297], ["H", "4e", 0.2211, 0.6691, 0.341], ["H", "4e", 0.3168, 0.7038, 0.6975], ["S", "4e", 0.1457, 0.1732, 0.0067], ["S", "4e", 0.2797, 0.1569, 0.4992], ["S", "4e", 0.3766, 0.0345, 0.741], ["S", "4e", 0.4691, 0.0393, 0.158], ["O", "4e", 0.0748, 0.7202, 0.3349], ["O", "4e", 0.1159, -0.0003, 0.7213], ["O", "4e", 0.1557, 0.0915, 0.5533], ["O", "4e", 0.1785, 0.7362, 0.6633], ["O", "4e", 0.2017, 0.1152, 0.4225], ["O", "4e", 0.4056, 0.163, 0.7462], ["O", "4e", 0.4485, 0.6539, 0.983], ["O", "4e", 0.4677, 0.0177, 0.3113]], "relaxed_in": "r²SCAN", "starting_structure": "a calculated one from the Materials Project"}, "values": {"refractive_index_at_long_wavelengths": 1.77, "electronic_permittivity": 3.12, "refractive_index_at_589_nm": 1.81, "refractive_index_at_589_nm_by_polarisation": {"nearly perpendicular to the bc plane": 1.74, "along b": 1.81, "at 7° from c": 1.86}, "birefringence_at_long_wavelengths": 0.108, "birefringence_at_589_nm": 0.122, "abbe_number": 28, "onset_of_direct_absorption_at_1_per_μm_eV": 4.59, "onset_above_band_gap_eV": 0.01, "onset_of_direct_absorption_at_10_per_μm_eV": 4.69, "direct_absorption_at_589_nm_per_μm": 0, "efficiency_of_an_ideal_solar_cell_0.5_μm_thick_by_direct_absorption_percent": 0.0}, "ground_state": {"method": "r²SCAN", "program": "dft", "energy_above_hull_meV_per_atom": 49, "magnetic_order": "none"}, "notes_on_the_results": {"notes": ["Every transition is moved up by 0.83 eV, which makes the least direct gap 4.59 eV, as in HSE06. That is also its band gap, to within 0.02 eV.", "The transition across r²SCAN's least direct gap, at Γ, is weak: its Kane energy 2|p|²/m is 0.30 eV, as a mean over polarisations. That is summed over the 2 transitions within about 0.03 eV of the lowest. The first transition at that point whose mean Kane energy is 1 eV or more lies 0.67 eV higher.", "Some polarisation reaches 1 per μm at 4.59 eV, and at 4.69 eV all of them do, a spread of 0.10 eV. The first polarisation lies at 49° from a and the last at 39° from c, 89° apart.", "Up to 12 eV, the mean ε₂, smoothed by 0.1 eV, has 6 peaks, of which the lowest in energy and the most prominent are 0.50 at 4.7 eV, 2.5 at 5.5 eV, 4.4 at 6.6 eV and 3.4 at 8.2 eV.", "Spin–orbit coupling, which is left out, narrows the least direct gap by 0.12 eV, and may move the onsets by as much.", "The onsets share the error of HSE06's gap. In our tests on crystals other than halides to which it gave 4 to 6 eV, HSE06 missed 14 measured band gaps by 0.4 eV on average, nearly always too narrow, and 28 edges of absorption by as much, either way.", "The remaining notes are on the crystal's structure and ground state.", "The ground state's band edges weren't searched for again with spin–orbit coupling, so its gap with that may be too wide."]}, "run_times": {"this_property": ["HSE06 single point with band energies (80 atoms, 6 k-points, bands at 6 k-points): 55 s on 32 vCPUs (AMD EPYC).", "r²SCAN single point with independent-particle optics (80 atoms, 20 k-points, 480 bands, k·p interpolation between the k-points): 92 s on 16 vCPUs (AMD EPYC).", "r²SCAN single point with independent-particle optics (80 atoms, 20 k-points, 1 k-point for the optics, 136 empty bands): 47 s on 16 vCPUs (AMD EPYC).", "Together these used 66 vCPU-minutes."]}}